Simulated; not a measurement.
{"formula": "CsGdCoO3", "space_group": "Cmcm", "property": "Mössbauer parameters", "of": {"nucleus": "155Gd"}, "method": {"name": "r²SCAN", "program": "dft", "known_error": "In our tests its isomer shifts missed 17 measured ones by 0.02 mm/s on average, of a range of 0.7."}, "notes": ["The parameters are for atoms at rest. Velocities are for the γ ray of 86.5 keV. They are calculated without the U, on the structure and in the magnetic order that r²SCAN+U gave. The coupling is eQVzz, for the ground level's tabulated quadrupole moment Q of +1270 mb (Stone, IAEA, INDC(NDS)-0833, 2021).", "The isomer shift is against a source in SmPd₃, from the density at the nucleus by a straight line that is fitted to the measured shifts of 17 sites. Thirteen of those sites are in closely related silicides, and none is in an oxide. In our tests on three metals, Vzz was 0.4 to 1.6 times the measured one.", "Spin–orbit coupling is left out, which can move the gradients at and beside Gd. In our tests it moved some heavy elements' by next to nothing, and Bi's in Bi₂Se₃ by over half.", "The gradients are those of the magnetic state, whose order, uneven filling of the orbitals or slight distortion can give a site a gradient or an asymmetry that the structure's symmetry forbids.", "The remaining notes are on the crystal's structure and ground state.", "In our tests on oxides, the gap in r²SCAN with a U missed measured ones by 0.5 eV on average, and was about as often too wide as too narrow.", "r²SCAN+U can choose the wrong magnetic order, or give one to a crystal that really has none."], "caution": "The crystal's structure or ground state is in some doubt; see the notes after the results.", "structure": {"cell": {"a": 3.608, "b": 13.264, "c": 9.322}, "sites": [["Cs", "4c", 0, 0.2725, 0.25], ["Gd", "4a", 0, 0, 0], ["Co", "4c", 0, 0.5471, 0.25], ["O", "4c", 0, 0.9704, 0.25], ["O", "8f", 0, 0.3974, 0.5595]], "relaxed_in": "r²SCAN+U (U = 2.3 eV on Co)", "starting_structure": "a calculated one from the Open Quantum Materials Database"}, "values": {"sites": {"Gd": {"isomer_shift_mm_per_s": 0.51, "quadrupole_coupling_mm_per_s": 9.42, "Vzz_1e21_V_per_m2": 21.4, "asymmetry": 0.61, "Vzz_axis": "at 65° to its shortest bond (to O)"}}}, "ground_state": {"method": "r²SCAN+U", "program": "dft", "energy_above_hull_meV_per_atom": 32, "magnetic_order": "ferrimagnetic", "kind_of_order_is_decided_in_this_method": false}, "notes_on_the_results": {"notes": ["No hyperfine field is given, since in our tests at Eu and Gd its contact part was 3 to 8 times the whole measured field.", "The remaining notes are on the crystal's structure and ground state.", "The magnetic order is undecided, since the lowest states are too close to rank with confidence.", "The electrons with a U may settle in several states, and this is the lowest that a search found in this cell."]}, "run_times": {"this_property": ["r²SCAN single point, 2 runs (12 atoms, spin-polarised): 33 s (40 k-points) and 80 s (160 k-points) on 4 vCPUs (Intel Xeon).", "r²SCAN single point with electric field gradients (12 atoms, 160 k-points, spin-polarised): 87 s on 4 vCPUs (Intel Xeon).", "Together these used 13 vCPU-minutes."]}}